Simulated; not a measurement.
{"formula": "SnO2", "space_group": "P4_2/mnm", "property": "point defect", "of": {"defect": "Ag on Sn's site"}, "method": {"name": "r²SCAN supercell at one k-point, searched from several starting structures in PBEsol, corrected for its size, and set against HSE06's band edges, with the energies of the states that are stable or nearly so from a larger supercell of 144 atoms", "program": "VASP 6.6.1, with our DFT code for the band edges and the permittivity, and pydefect 0.10.1 for the correction", "known_error": "Twenty-nine levels of Ti to Cu, nearly all in tetrahedral semiconductors, were 0.2 eV from measured ones on average, but both in gaps of over 3.5 eV were 0.8 too high; formation energies were 0.5 eV off for Schottky and Frenkel pairs, nearly all in halides, and a like calculation of neutral oxygen vacancies was 0.8 eV off; those tests had no larger supercell and no 4d or 5d guest."}, "notes": ["Charges from +1 to −3 were calculated, in a supercell of 72 atoms whose images lie 9.5 Å apart. There, at one mean-value k-point, away from Γ, VASP relaxed 19 defect structures with PBEsol, and then, with r²SCAN, the best at each charge that the defect held. A relaxation stops, often at its first step in the second functional, once it is predicted to gain under 4 meV more in the first or 8 meV in the second, and that gain is counted. One that runs out of steps may have up to 50 meV left. The size correction (after Kumagai and Oba) uses a static permittivity of 9.6 to 11.9 by axis.", "Where Ag has a partly filled d or f shell, its levels are less sure, since r²SCAN misplaces such a shell.", "O₂ is taken as no richer than at 1000 K and 1 bar, and all else is at 0 K.", "Each charge's spin was chosen at a k-point that splits degenerate levels, and in PBEsol unless another came close there, so a higher one may be the true one. Only the nearest neighbours are listed, so longer bonds may be left out. HSE06 often makes so wide a gap too narrow, by a few tenths of an eV or, in the widest, by over 2 eV, so levels may lie further from one edge or both than is given, and one just inside the true gap may be missed. The edges' error also passes into the formation energies of charged states, and of those with a shallow or localised carrier.", "The remaining notes are on the crystal's structure and ground state.", "The gap of an oxide of Zn, Cd, In or tetravalent Sn in r²SCAN is often half the real one."], "caution": "Some of these results are doubtful; see the notes after them.", "values": {"host_band_gap_eV": 2.84, "stable_charges": null, "transition_levels": [{"charges": "+1/0", "above_valence_band_eV": null, "below_conduction_band_eV": null}, {"charges": "0/-1", "above_valence_band_eV": null, "below_conduction_band_eV": null}], "formation_energy_with_fermi_level_at_valence_band_top_eV": {"+1": null, "0": null, "-1": 5.53, "-2": 8.72}, "formation_energy_with_fermi_level_in_mid_gap_eV": null, "growth_for_these_energies": {"favours_the_defect": "most", "chemical_potentials_from_elements_at_0_K_eV": {"Ag": 0.0, "Sn": -3.41}, "in_equilibrium_with": ["elemental Ag", "O₂ gas at 1000 K and 1 bar"]}, "unpaired_electrons": {"+1": 0, "0": 1, "-1": 2}}, "structure": {"cell": {"a": 4.76, "c": 3.201}, "sites": [["Sn", "2a", 0, 0, 0], ["O", "4f", 0.3059, 0.3059, 0]], "relaxed_in": "r²SCAN", "starting_structure": "a measured one from the Crystallography Open Database"}, "ground_state": {"method": "r²SCAN", "program": "our DFT code", "energy_above_hull_meV_per_atom": 0, "magnetic_order": "none"}, "notes_on_the_results": {"notes": ["Aligned by the mean electrostatic potential, HSE06's valence-band top lies 0.90 eV below r²SCAN's, and its conduction-band bottom 0.15 eV above r²SCAN's, whose gap is 1.80 eV with the supercell's settings. These values leave out spin–orbit coupling, which hardly changes the ground state's gap. Unless it is said below, a deep level stays put while those edges move, so its depth changes by that edge's shift.", "With r²SCAN, VASP also relaxed the states that are stable or nearly so in a larger supercell, of 144 atoms whose images lie 13.5 Å apart, and corrected them likewise. That changed their energies by +0.06 eV at +1, +0.03 eV at 0, +0.02 eV at −1 and +0.11 eV at −2. The results include those changes, while the structures, the relaxation that follows a capture and any other state's energy are the first cell's. Counting from the valence-band top, the first cell alone gave (+1/0) at 1.21 eV; (0/−1) at 1.80 eV. Not all of that is settled.", "At a charge of −1, with two unpaired electrons and 43% of the atoms' spin on one Ag, it has 6 O at 2.11 to 2.15 Å, where Sn had 6 O at 2.06 Å. At a charge of 0, with one unpaired electron and 80% of the atoms' spin on one Ag and two O, it has 6 O at 2.03 to 2.17 Å, where Sn had 6 O at 2.06 Å. At a charge of +1, it has 6 O at 2.02 Å, where Sn had 6 O at 2.06 Å.", "The following capture's numbers are only for information, and aren't settled, since the energy of one of its two charges isn't. At a charge of +1 the defect can capture an electron from the conduction-band bottom, which frees 1.66 eV. The atoms then move, by 1.4 amu^½ Å in mass-weighted distance, and give 0.74 eV to phonons, so the emission peaks at 0.92 eV. Of that relaxation, 0.27 eV is the correction for the cell's size, mostly for the ions' polarisation beyond it. The motion and its forces are only those within the cell. By the forces that set off that motion, the phonons' mean energy is 61 meV, and so the Huang–Rhys factor is 12. That makes the band 0.50 eV wide at half its height in the cold, and 0.55 eV at 300 K. The two states' parabolas cross 0.28 eV up, which is the classical barrier to capture without light. Any error in HSE06's gap passes into these energies. Stiff modes rule the phonons' mean energy, so the Huang–Rhys factor is a lower bound. This isn't the light of a transition within Ag's own d or f shells, which wasn't calculated. In our tests in GaN, this method's emission peaks were 0.15 to 0.9 eV too low.", "This method gives each carrier all of its band edge's move from r²SCAN to HSE06, or none of it, though a carrier may really take a part. Carriers that several atoms near the defect share, or that spread widely only in the larger supercell, are given none, which may leave the calculated state too low at a charge of +1 and 0. So the energy at a charge of +1 or 0 turns on that, and isn't settled. That leaves the list of stable charges, the formation energy in mid-gap and the levels (+1/0) and (0/−1) unsettled.", "These numbers aren't settled, and are only for information. The charges that came out stable are +1, 0 and −1. With the Fermi level at the valence-band top, the formation energy came out at 2.56 eV at a charge of +1 and 3.74 eV at 0. Counted from the valence-band top, the runs put the level (+1/0) at 1.18 eV and the level (0/−1) at 1.79 eV. In mid-gap the formation energy came out at 3.74 eV.", "With the Fermi level at the valence-band top, the formation energy is 12.77 eV at a charge of −3. By these runs that charge is never stable, and in a larger cell the defect may not keep it.", "This defect has settled charges or levels only in HSE06, so no other functional confirms them. The defect wasn't calculated in DD-RSH-CAM."]}, "run_times": {"this_property": ["Our DFT code, r²SCAN single point (6 atoms, 175 k-points): 2 s on 4 vCPUs (AMD EPYC).", "Our DFT code, HSE06 single point (6 atoms, 175 k-points): 9 s on 16 vCPUs (AMD EPYC).", "Our DFT code, r²SCAN single point with band energies (6 atoms, 250 k-points, bands at 4 k-points): 5 s on 4 vCPUs (AMD EPYC).", "Our DFT code, r²SCAN DFPT Γ-point phonons, permittivity and Born charges with their ground state (6 atoms, 192 k-points, further k-points of its own for the field's response): 4 s on one H100 GPU.", "pydefect, finite-size charge corrections, 25 runs: 2 to 3 s each on 4 vCPUs, summing to 65 s.", "Its runs, timed or not, include those on the perfect crystal, and any on an element, but not those behind its hull of competing phases."]}}